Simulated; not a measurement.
{"formula": "Na2LiVS4", "space_group": "Pmn2_1", "property": "spin–orbit splittings at the band edges", "method": {"name": "r²SCAN with spin–orbit coupling", "program": "dft", "known_error": "In our tests on 11 semiconductors with no atom heavier than tellurium, r²SCAN's split-off energies were typically 5% under the measured ones (in Carrier and Wei, arXiv:cond-mat/0403409), while its gaps are usually too narrow, and its spin splittings have had only one test against measurement (Sakano et al., arXiv:1205.3005)."}, "notes": ["The bands, and so the gap, were made self-consistent with spin–orbit coupling, with no atom moved.", "The remaining notes are on the crystal's structure and ground state.", "The gap in r²SCAN is typically 20 to 30% too narrow, by our tests."], "structure": {"cell": {"a": 7.885, "b": 6.577, "c": 6.96}, "sites": [["Na", "4b", 0.2489, 0.2024, 0], ["Li", "2a", 0, 0.7702, 0.0693], ["V", "2a", 0, 0.2098, 0.5732], ["S", "2a", 0, 0.0794, 0.2876], ["S", "2a", 0, 0.9575, 0.7691], ["S", "4b", 0.2227, 0.3878, 0.6231]], "relaxed_in": "r²SCAN", "starting_structure": "a calculated one from the Alexandria database"}, "values": {"r²SCAN_gap_without_the_coupling_eV": 1.48, "r²SCAN_gap_with_the_coupling_eV": 1.48, "valence_top_at": "Γ", "conduction_bottom_at": "Γ", "valence_spin_splitting_meV": 0, "valence_spin_splitting_coefficient_α_eV_Å": "under 0.05", "conduction_spin_splitting_meV": 0, "conduction_spin_splitting_coefficient_α_eV_Å": "under 0.05"}, "ground_state": {"method": "r²SCAN", "program": "dft", "energy_above_hull_meV_per_atom": 33, "magnetic_order": "none"}, "notes_on_the_results": {"notes": ["Without the coupling, neither edge is a threefold level that lies clear of the other bands, so no split-off energy is given.", "Spins at the valence edge: the band's two branches lie within 1 meV of each other. Near Γ they have no splitting that is linear in k, or one with a coefficient under 0.05 eV Å. The fit gives about 0.007, which is too small to be resolved here.", "Spins at the conduction edge: the band's two branches lie within 1 meV of each other. Near Γ they have no splitting that is linear in k, or one with a coefficient under 0.05 eV Å. The fit gives about 0.007, which is too small to be resolved here."]}, "run_times": {"this_property": ["r²SCAN+SOC single point with band energies (16 atoms, 36 k-points, with a search for the band edges over many further k-points): 27 s on 16 vCPUs (AMD EPYC)."]}}